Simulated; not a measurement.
{"formula": "HfPdAuGa", "space_group": "F-43m", "property": "Bader charges", "method": {"name": "r²SCAN, with Bader's analysis of the density", "program": "our DFT code", "known_error": "In our tests on over 100 crystals, our DFT code's and VASP's mean charges of an element differed by 0.01 e in the median, and by about 0.3 e at most, in perchlorates, where our DFT code's match a calculation with all the electrons."}, "notes": ["A Bader charge is not an oxidation state: in a salt it's usually smaller, and in an alloy it also counts how the atoms share the space.", "Our own script averages the atoms' charges, and gives any maximum of the density on a bond between two like atoms of a non-metal or metalloid to those atoms.", "Electrons between the atoms, as in an electride, count as an atom's unless the density has a maximum there.", "The values leave out spin–orbit coupling."], "structure": {"cell": {"a": 6.478}, "sites": [["Hf", "4a", 0, 0, 0], ["Pd", "4c", 0.25, 0.25, 0.25], ["Au", "4d", 0.75, 0.75, 0.75], ["Ga", "4b", 0.5, 0.5, 0.5]], "relaxed_in": "r²SCAN", "starting_structure": "a calculated one from the Alexandria database"}, "values": {"mean_charges_e": {"Hf": 1.82, "Pd": -0.91, "Au": -1.19, "Ga": 0.28}, "mean_basin_volumes_Å3": {"Hf": 13.0, "Pd": 19.0, "Au": 21.6, "Ga": 14.4}}, "ground_state": {"method": "r²SCAN", "program": "our DFT code", "energy_above_hull_meV_per_atom": 116, "magnetic_order": "none"}, "run_times": {"this_property": ["Our DFT code, r²SCAN single point with Bader charges (4 atoms, 15×15×15 k-mesh): 24 s on 4 vCPUs (Intel Xeon)."]}}